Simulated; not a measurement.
{"formula": "PrN", "space_group": "Fm-3m", "property": "Seebeck coefficient against doping and temperature", "of": {"carriers": "holes"}, "method": {"name": "Boltzmann equation at a constant relaxation time, on HSE06's bands without spin–orbit coupling, as our own script fitted them to its levels and r²SCAN's", "program": "Our DFT code and BoltzTraP2 26.3.1", "known_error": "In our tests on five undoped semimetals at 300 K, it had the wrong sign in two, and missed the measured coefficients by 8 to 79 μV/K, while it gave another, Fe₂VAl, a false gap of about 1 eV. In later tests with our DFT code on ScAs and WSi₂, whose bands overlap by over 1 eV, it had the right signs, and missed their small coefficients by up to 7 μV/K. In our tests on 16 doped crystals with gaps under 1 eV in r²SCAN, it missed 66 measured coefficients by 20 μV/K in the median, and nine in ten by under 70. Those tests were with spin–orbit coupling."}, "notes": ["BoltzTraP2 interpolated the bands from 262 k-points that symmetry leaves distinct, and misses further points near the edges by about 2 meV.", "The undoped values hang on the gap, and the coefficient above all on the assumption that electrons and holes have the same relaxation time. At 300 K they hold only for a perfect crystal, since a real one's defects can outnumber so few carriers. At 300 K the coefficient can be tens of μV/K off, since the sums count no state over 18 kT from the Fermi level.", "Each mass is that of one parabolic band with as many holes and the same conductivity or Seebeck coefficient. Those are of the holes alone, and count the undoped crystal's own among them.", "While one sign of carrier conducts, the coefficient depends on how the relaxation time changes with energy, and not on its length. The second set of values has scattering in proportion to the density of states, which in doped crystals missed measurements by more, nearly always falling short, and sometimes had the wrong sign.", "Doping only moves the Fermi level in the static crystal's bands, which is crude at 10²¹ per cm³. Phonon drag and polarons are left out, and whether the crystal can be so doped or so heated isn't calculated.", "The remaining notes are on the crystal's structure and ground state.", "Pr is calculated as trivalent, with its 4f electrons held in the core, so their moment and levels are left out. Its PAW file is pslibrary's, regenerated with an added f projector that was set by agreement with VASP."], "caution": "Some of these results are doubtful; see the notes after them.", "structure": {"cell": {"a": 5.216}, "sites": [["Pr", "4a", 0, 0, 0], ["N", "4b", 0.5, 0.5, 0.5]], "relaxed_in": "r²SCAN", "starting_structure": "a measured one from the Crystallography Open Database"}, "values": {"net_doping_per_cm3": [1e+18, 1e+19, 1e+20, 1e+21], "seebeck_coefficient_microvolt_per_K": {"300 K": [541, 347, 180, 74], "600 K": [450, 478, 292, 137], "900 K": [-39, 328, 356, 183]}, "seebeck_coefficient_with_scattering_by_density_of_states_microvolt_per_K": {"300 K": [460, 266, 97, 32], "600 K": [-57, 359, 189, 67], "900 K": [-314, -141, 235, 103]}, "conductivity_over_relaxation_time_1e18_per_ohm_m_s": {"300 K": [0.067, 0.67, 6.8, 67], "600 K": [0.088, 0.68, 6.7, 65], "900 K": [0.75, 0.92, 6.5, 62]}, "undoped_seebeck_coefficient_microvolt_per_K": {"300 K": -398, "600 K": -166, "900 K": -90}, "undoped_seebeck_coefficient_with_scattering_by_density_of_states_microvolt_per_K": {"300 K": -792, "600 K": -446, "900 K": -319}, "undoped_conductivity_over_relaxation_time_1e18_per_ohm_m_s": {"300 K": 0.00012, "600 K": 0.069, "900 K": 0.78}, "undoped_carriers_of_each_sign_per_cm3": {"300 K": 520000000000000.0, "600 K": 3.2e+17, "900 K": 3.9e+18}, "fermi_level_below_the_valence_band_top_eV": {"300 K": [-0.09, -0.03, 0.05, 0.2], "600 K": [-0.25, -0.13, 0.0, 0.17], "900 K": [-0.33, -0.25, -0.08, 0.14]}, "conductivity_mass_in_electron_masses": {"300 K": [0.42, 0.42, 0.42, 0.42], "600 K": [0.42, 0.42, 0.42, 0.43], "900 K": [0.44, 0.44, 0.44, 0.46]}, "seebeck_mass_in_electron_masses": {"300 K": [1.5, 1.5, 1.7, 2.6], "600 K": [2.1, 2.1, 2.2, 2.7], "900 K": [2.5, 2.5, 2.5, 2.8]}, "highest_power_factor_over_relaxation_time_1e10_W_per_m_K2_s": {"300 K": 37, "600 K": 120, "900 K": 210}, "doping_at_that_power_factor_per_cm3": {"300 K": 1e+21, "600 K": 1e+21, "900 K": 1e+21}, "seebeck_coefficient_at_that_power_factor_microvolt_per_K": {"300 K": 74, "600 K": 137, "900 K": 183}, "with_a_coefficient_of_at_least_100_microvolt_per_K": {"highest_power_factor_over_relaxation_time_1e10_W_per_m_K2_s": {"300 K": 36}, "doping_at_that_power_factor_per_cm3": {"300 K": 5e+20}, "seebeck_coefficient_at_that_power_factor_microvolt_per_K": {"300 K": 101}}, "gap_of_these_bands_eV": 0.54}, "ground_state": {"method": "r²SCAN", "program": "our DFT code", "energy_above_hull_meV_per_atom": 0, "magnetic_order_without_4f_moments": "none"}, "notes_on_the_results": {"notes": ["The bands are r²SCAN's, corrected by a fit to HSE06's own levels at 64 k-points. Near the edges the fit misses a point that is left out of it by about 4 meV, on average.", "The bands have a gap of 0.54 eV, against a gap of 0.10 eV in r²SCAN. The 4f electrons of Pr are held in the core. That leaves out their moments, which would scatter the carriers, and their levels, which may lie in the gap and trap them.", "Within 0.3 eV of their top, the valence bands have maxima at Γ (one valley, shared by 3 bands) and at X (3 valleys, shared by 2 bands, 0.09 eV lower). Valleys with a barrier of under 15 meV between them count as one.", "These bands leave out spin–orbit coupling, which our DFT code can't give with the PAW files that we made to hold 4f in the core. It would change the coefficient wherever it splits or moves a band's edge, and may well split the holes', which several bands share. In VASP's r²SCAN, the bands have a gap of 0.05 eV with it, and a gap of 0.14 eV without.", "The undoped crystal's own electrons and holes change the coefficient by 10 μV/K or more up to 10¹⁸ per cm³ at 600 K and up to 10¹⁹ at 900 K, and the second set's often at heavier doping and lower temperature too. Those values, of which some even have their sign reversed, hang on the gap, and on giving electrons and holes the same relaxation time.", "The highest power factor is sought among the dopings of 10¹⁷ to 10²¹ per cm³ that give the coefficient the carriers' own sign, and leave the Fermi level within 0.5 eV of the gap. At 300, 600 and 900 K it is still rising at one of those limits. At 300 K its coefficient is under 100 μV/K in size, so the carriers' own conduction of heat would leave a poor thermoelectric.", "The remaining notes are on the crystal's structure and ground state.", "In r²SCAN, a gap as narrow as this crystal's is often half the real one, or less."]}, "run_times": {"this_property": ["Our DFT code, r²SCAN single point with band energies, 7 runs (2 atoms, 11×11×11 k-mesh): from 5 s (bands at 45 k-points) to 8 s (bands at 98 k-points) on 4 vCPUs (Intel Xeon), summing to 41 s.", "Gaussian-process model of a hybrid's correction to the bands, 3 runs: 1 to 2 s each on 4 vCPUs (AMD EPYC), summing to 5 s.", "Our DFT code, HSE06 single point with band energies, 2 runs (2 atoms, 6×6×6 k-mesh, light settings): 48 s (bands at 28 k-points) and 54 s (bands at 20 k-points) on 16 vCPUs (Intel Xeon).", "BoltzTraP2, band interpolation and Boltzmann transport (2 atoms, 4 bands, 262 irreducible k-points): 30 s on 4 vCPUs (AMD EPYC).", "BoltzTraP2, band interpolation and search for valleys (2 atoms, 4 bands, 262 irreducible k-points): 41 s on 4 vCPUs (AMD EPYC).", "Together these used 35 vCPU-minutes."]}}